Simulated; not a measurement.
{"formula": "HfCoCuGa", "space_group": "F-43m", "property": "magnetic ordering temperature, exchange couplings and magnons", "method": {"name": "r²SCAN linear response, with a classical Monte Carlo", "program": "The DFT code and UppASD 6.0.2"}, "notes": ["The spins are turned slightly, with all the electrons free to relax, and the energy is mapped on E = −Σ J e·e over pairs of unit vectors, so a positive J favours parallel spins.", "The Curie–Weiss temperature is much rougher than an ordering temperature, and can have the wrong sign where couplings compete.", "A coupling's neighbours are the number of such pairs that an atom of its first site has, on average.", "The values leave out spin–orbit coupling.", "The remaining notes are on the crystal's structure and ground state.", "r²SCAN puts the magnetic metals Cr, Fe and Co too low in energy beside many of their compounds, so one that has been made can seem unstable, most of all where that element is among its competing phases.", "r²SCAN can give a metal moments that are too large, or that the real one lacks, and can choose the wrong order."], "caution": "Some of these results are doubtful; see the notes after them.", "values": {"neel_temperature_K": 165, "mean_field_temperature_K": 209, "curie_weiss_temperature_K": -247, "model_keeps_the_order": true, "magnon_bandwidth_meV": 160, "fastest_magnon_speed_km_per_s": 83, "slowest_magnon_speed_km_per_s": 57, "mean_spins_with_what_they_induce_μB": {"Co": 1.32}, "chief_couplings": [{"pair": "Co–Co", "distance_Å": 4.31, "neighbours": 12, "spins": "half opposed", "J_meV": -4.64}, {"pair": "Co–Co", "distance_Å": 6.1, "neighbours": 6, "spins": "opposed", "J_meV": -6.51}, {"pair": "Co–Co", "distance_Å": 7.47, "neighbours": 6, "spins": "parallel", "J_meV": 0.7}, {"pair": "Co–Co", "distance_Å": 7.47, "neighbours": 18, "spins": "67% opposed", "J_meV": 0.26}, {"pair": "Co–Co", "distance_Å": 8.63, "neighbours": 6, "spins": "parallel", "J_meV": 1.15}, {"pair": "Co–Co", "distance_Å": 8.63, "neighbours": 6, "spins": "parallel", "J_meV": 0.32}, {"pair": "Co–Co", "distance_Å": 9.65, "neighbours": 24, "spins": "half opposed", "J_meV": 0.31}, {"pair": "Co–Co", "distance_Å": 11.41, "neighbours": 24, "spins": "parallel", "J_meV": 0.31}, {"pair": "Co–Co", "distance_Å": 11.41, "neighbours": 24, "spins": "opposed", "J_meV": 0.06}]}, "structure": {"cell": {"a": 6.101}, "sites": [["Hf", "4a", 0, 0, 0], ["Co", "4c", 0.25, 0.25, 0.25], ["Cu", "4d", 0.75, 0.75, 0.75], ["Ga", "4b", 0.5, 0.5, 0.5]], "relaxed_in": "r²SCAN", "starting_structure": "a calculated one from the Open Quantum Materials Database"}, "ground_state": {"method": "r²SCAN", "program": "dft", "energy_above_hull_meV_per_atom": 86, "magnetic_order": "antiferromagnetic"}, "notes_on_the_results": {"notes": ["In this calculation it is a metal.", "All of one atom's couplings add up to: Co +66.9 meV. In such a sum each counts as positive where it favours this order. The model fades them out between 12 and 24 Å, and each sum is of the faded ones, though the chief couplings are given whole. Pairs that the crystal's symmetry relates have different couplings in this order, which no Heisenberg model on a rigid lattice would give. One cause may be that the order strains the cell, so that the pairs' lengths differ from those listed by up to 0.05 Å. The couplings are therefore averaged for all but the magnons, and then add up to: Co +54.1 meV. In the model, parallel spins lie 59 meV per spin above this order, with the structure held.", "In the model this order is stable against every small turn, so no spiral, canting or other order lies lower.", "Couplings that oppose this order cancel 45% of those that favour it. The Monte Carlo's figure is sensitive to errors in that share.", "The magnons are from linear spin-wave theory without anisotropy. The higher magnons would be broadened by the electrons' spin flips.", "The response is on a k-mesh of 864 points, with a smearing of 0.1 eV.", "A metal's distant couplings converge slowly. In our test on 142 metals of up to 16 atoms, by the force theorem, a k-mesh 1.5 times as fine, with the couplings faded out by 36 Å, changed the mean-field temperature by a median 1%. It changed those stiffnesses and magnon speeds that we would give as values by a median 3%, and one in ten by over 14%, and it reversed the order's stability against small turns in 9 of the metals.", "The remaining notes are on the crystal's structure and ground state.", "In its magnetic order, a distortion strains the crystal by up to 0.5% and shifts atoms by up to 0.02 Å, which is averaged out in the structure that is given."]}, "run_times": {"this_property": ["r²SCAN single point (8 atoms, 196 k-points, spin-polarised, light settings): 13 s on 4 vCPUs (Intel Xeon).", "r²SCAN single point with exchange couplings (8 atoms, 864 k-points, spin-polarised): 6.2 min on 8 vCPUs (Intel Xeon).", "UppASD, classical Heisenberg Monte Carlo temperature scan with the model's ground state and spin waves (2 spins and 994 couplings per cell, supercells of some thousands of spins): 6.9 min on 2 vCPUs (AMD EPYC).", "Together these used 64 vCPU-minutes."]}}